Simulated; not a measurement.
{"formula": "Ba4SbBr3", "space_group": "P2/c", "property": "orbital make-up of the electronic states", "method": {"name": "r²SCAN+rVV10, with Löwdin's projections of the states", "program": "our DFT code", "known_error": "In our tests on 61 crystals, our DFT code and VASP agreed within 0.05 eV on a centre and 1 point on a share nine times in ten, but another choice of orbitals often changes a share by 10 to 60% of itself, and typically moves a centre by 0.1 eV, or by 0.3 for an early metal's d and 0.7 for a metal's p."}, "notes": ["Our DFT code projects the states on free atoms' orbitals, made orthogonal by Löwdin's method, and our own script averages over energy, so counts and shares are approximate.", "A shell's centre is the mean energy of the middle 80% of its filled states, over all its element's atoms, and its marks are the means around their 10% and 90% points. Its count includes its share of the bonds, so a formally empty shell has one too.", "Energies are from the Fermi level, and states are counted down to −17 eV. A shell may have gaps between its marks, so its centre is a mean and needn't be a level. Weight in a distant band can pull a mark far out, and the centre too.", "Densities of states are of both spins, and are converged to about 5%, except beside narrow peaks and in dips. Those at the Fermi level are averaged over about 0.1 eV, so beside a steep edge they take in its tail.", "The rest of the states lies in shells that aren't named, such as most elements' outer s, or in no orbital, as between the atoms. Most metals' empty p shells aren't projected on, so their neighbours' counts and shares take in part of that weight.", "The empty d shell of Ba is projected on for the shares, and not for the counts.", "The d shell of Ba is wide enough to take in part of the neighbours' states, so its weight at the Fermi level can be too high.", "These states are calculated without spin–orbit coupling, which would split Ba 5p, Br 4p and Sb 5p."], "values": {"filled_shells": {"Ba 5p": {"electrons_per_atom": 5.9, "centre_eV": -15.02, "lower_mark_eV": -15.3, "upper_mark_eV": -14.8}, "Sb 5s": {"electrons_per_atom": 1.8, "centre_eV": -8.98, "lower_mark_eV": -9.7, "upper_mark_eV": -8.9}, "Sb 5p": {"electrons_per_atom": 5.0, "centre_eV": -2.21, "lower_mark_eV": -2.9, "upper_mark_eV": -1.9}, "Br 4p": {"electrons_per_atom": 5.7, "centre_eV": -6.24, "lower_mark_eV": -6.6, "upper_mark_eV": -6.0}}, "states_at_the_fermi_level_per_eV_per_atom": 0.48, "mean_states_per_eV_per_atom_in_ranges_from_the_fermi_level": {"−1.5 to 0 eV": 0.17, "−0.3 to 0 eV": 0.42, "0 to 0.3 eV": 0.52, "0 to 1.5 eV": 0.78}, "shares_at_the_fermi_level_percent": {"Ba 5d": 81, "Br 4p": 3, "Sb 5p": 2, "the rest": 14}, "states_at_the_fermi_level_per_eV_per_atom_of_its_element": {"Ba 5d": 0.77, "Sb 5s": 0.014, "Sb 5p": 0.081, "Br 4p": 0.036}}, "structure": {"cell": {"a": 8.161, "b": 9.51, "c": 8.303, "beta": 109.64}, "sites": [["Ba", "4g", 0.2458, 0.1226, 0.4979], ["Ba", "4g", 0.2518, 0.3785, 1.0012], ["Sb", "2e", 0, 0.8662, 0.25], ["Br", "2e", 0, 0.3762, 0.25], ["Br", "2f", 0.5, 0.126, 0.25], ["Br", "2f", 0.5, 0.6283, 0.25]], "relaxed_in": "r²SCAN+rVV10", "starting_structure": "a calculated one from the Alexandria database"}, "ground_state": {"method": "r²SCAN+rVV10", "program": "our DFT code", "energy_above_hull_meV_per_atom": 29, "magnetic_order": "none"}, "notes_on_the_results": {"notes": ["Within 1.5 eV of the Fermi level the density of states, per eV and atom and averaged over about 0.1 eV, is highest (1.04) at the upper end of that range. Unaveraged, it is under 0.002, as in a gap or a very light band, from about −1.82 to −0.97 eV."]}, "run_times": {"this_property": ["Our DFT code, r²SCAN+rVV10 single point with density of states, 2 runs (16 atoms, 100 k-points, 567-point k-mesh for the density of states): 92 s to 3.4 min each on 16 vCPUs (Intel Xeon).", "Of these, the runs added for the analysis of the shells (methods run: r²SCAN+rVV10) used 25 vCPU-minutes.", "Of these, the runs added for the analysis of the Fermi level (methods run: r²SCAN+rVV10) used 54 vCPU-minutes.", "A calculation may also rest on runs that weren't added for it."]}}